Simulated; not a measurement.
{"formula": "AgCoF5", "space_group": "C2/m", "property": "Bader charges", "method": {"name": "r²SCAN+U (U = 2.3 eV on Co), with Bader's analysis of the density", "program": "our DFT code", "known_error": "In our tests on over 100 crystals, our DFT code's and VASP's mean charges of an element differed by 0.01 e in the median, and by about 0.3 e at most, in perchlorates, where our DFT code's match a calculation with all the electrons."}, "notes": ["Sites are numbered by element in the order of the structure's list, and are given only where an element's atoms differ by 0.05 e or more.", "A Bader charge is not an oxidation state: in a salt it's usually smaller, and in an alloy it also counts how the atoms share the space.", "Our own script averages the atoms' charges, and gives any maximum of the density on a bond between two like atoms of a non-metal or metalloid to those atoms.", "The remaining notes are on the crystal's structure and ground state.", "r²SCAN+U can choose the wrong magnetic order, or give one to a crystal that really has none."], "caution": "The crystal's structure or ground state is in some doubt; see the notes after the results.", "structure": {"cell": {"a": 7.273, "b": 7.869, "c": 3.855, "beta": 116.03}, "sites": [["Ag", "2a", 0, 0, 0], ["Co", "2b", 0, 0.5, 0], ["F", "2d", 0, 0.5, 0.5], ["F", "4g", 0, 0.2658, 0], ["F", "4i", 0.2029, 0, 0.75]], "relaxed_in": "r²SCAN+U (U = 2.3 eV on Co)", "starting_structure": "a calculated one from the Alexandria database"}, "values": {"mean_charges_e": {"Ag": 1.33, "Co": 2.02, "F": -0.67}, "charges_of_unlike_sites_e": {"F1": -0.72, "F2": -0.65, "F3": -0.67}, "mean_basin_volumes_Å3": {"Ag": 16.1, "Co": 7.1, "F": 14.9}}, "ground_state": {"method": "r²SCAN+U", "program": "our DFT code", "energy_above_hull_meV_per_atom": 8, "magnetic_order": "antiferromagnetic"}, "notes_on_the_results": {"notes": ["The remaining notes are on the crystal's structure and ground state.", "The crystal's relaxation began in space group Immm with 7 atoms in the primitive cell, and didn't keep that symmetry.", "The crystal has moments on Ag, which has no U, and in our tests on such compounds the gap in r²SCAN+U was typically a third of HSE06's."]}, "run_times": {"this_property": ["Our DFT code, r²SCAN+U single point with Bader charges (14 atoms, 243 k-points, spin-polarised): 26 s on 16 vCPUs (AMD EPYC)."]}}